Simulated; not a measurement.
{"formula": "Ta3NbMoS10", "space_group": "R3m", "property": "relaxed structure and formation energy", "method": {"name": "r²SCAN+rVV10", "program": "dft", "known_error": "On layered crystals in our tests, it missed measured formation enthalpies by 0.08 eV per atom and volumes by 1.9% on average. Its competing phases and elements may have used any of our builds. Put on one zero, their energies agreed within 0.13 meV per atom in nine of ten, but about one magnetic run in fifty ended in another state."}, "notes": ["The values with spin–orbit coupling rest on a further run, with no atom moved and the spins started along c. All the others leave it out.", "The hull is built from a list of measured and predicted phases of these elements, in the same method. Most of those were relaxed by a learned potential and then loosely by DFT, which in a few left the potential's cell as it was.", "In our tests the cohesive energies of 22 transition metals missed by 0.4 eV per atom on average, and a compound carries its elements' errors in proportion.", "A label such as Ta1 counts that element's sites, in the structure's order.", "The formation energy is relative to bcc Ta, bcc Nb, bcc Mo and orthorhombic S₈.", "Our list of phases has no other structure of this formula, so none was compared.", "r²SCAN+rVV10 can give a metal moments that are too large, or that the real one lacks, and can choose the wrong order."], "caution": "Some of these results are doubtful; see the notes after them.", "values": {"formation_energy_eV_per_atom": -1.16, "energy_above_hull_meV_per_atom": 10, "cohesive_energy_eV_per_atom": 5.73, "band_gap_eV": 0.0, "states_at_fermi_level_per_eV_per_atom": 0.12, "unenhanced_sommerfeld_coefficient_mJ_per_K2_per_mol_of_atoms": 0.28, "density_g_per_cm3": 6.04, "volume_Å3_per_atom": 19.28, "magnetic_order": "antiferromagnetic", "kind_of_order_is_decided_in_this_method": true, "net_moment_μB_per_formula_unit": 0.0, "formation_energy_with_spin_orbit_eV_per_atom": -1.158, "band_gap_with_spin_orbit_eV": 0.0, "states_at_fermi_level_with_spin_orbit_per_eV_per_atom": 0.13, "dimensions_of_bonding": 2, "is_polar": true, "nearest_neighbours_Å": {"Mo–S": 2.43, "Ta–S": 2.46, "Nb–S": 2.47}, "neighbours": {"Ta1, Ta2 and Ta3": "6 S at 2.46 to 2.47 Å and 6 Ta at 3.30 Å [TaS₆ trigonal prism]", "Nb": "6 S at 2.47 Å and 6 Nb at 3.30 Å [NbS₆ trigonal prism]", "Mo": "6 S at 2.43 Å and 6 Mo at 3.30 Å [MoS₆ trigonal prism]", "S1 and S2": "3 Nb at 2.47 Å", "S3, S4, S5, S6, S7 and S8": "3 Ta at 2.46 to 2.47 Å", "S9 and S10": "3 Mo at 2.43 Å"}, "lowest_mixture_of_other_formulas": [{"formula": "Ta4MoS10", "space_group": "Cm", "share_of_atoms": 0.75, "formation_energy_eV_per_atom": -1.167, "structure_is_from": "the Materials Project"}, {"formula": "NbS2", "space_group": "P6_3/mmc", "share_of_atoms": 0.2, "formation_energy_eV_per_atom": -1.225, "structure_is_from": "the Materials Project"}, {"formula": "MoS2", "space_group": "P6_3/mmc", "share_of_atoms": 0.05, "formation_energy_eV_per_atom": -0.991, "structure_is_from": "the Materials Project"}], "energy_above_that_mixture_meV_per_atom": 10}, "structure": {"cell": {"a": 3.298, "c": 92.079}, "sites": [["Ta", "3a", 0, 0, 0], ["Ta", "3a", 0, 0, 0.2009], ["Ta", "3a", 0, 0, 0.4004], ["Nb", "3a", 0, 0, 0.8006], ["Mo", "3a", 0, 0, 0.6003], ["S", "3a", 0, 0, 0.1168], ["S", "3a", 0, 0, 0.151], ["S", "3a", 0, 0, 0.3163], ["S", "3a", 0, 0, 0.3503], ["S", "3a", 0, 0, 0.5172], ["S", "3a", 0, 0, 0.5512], ["S", "3a", 0, 0, 0.7167], ["S", "3a", 0, 0, 0.7507], ["S", "3a", 0, 0, 0.9172], ["S", "3a", 0, 0, 0.9501]], "relaxed_in": "r²SCAN+rVV10", "before_relaxation": {"source": "a calculated one, made by putting other elements into a structure from the Materials Project or the Crystallography Open Database and relaxing it with the learned potential PET-OMat", "space_group": "R3m", "cell": {"a": 3.312, "c": 102.079}, "sites": [["Ta", "3a", 0, 0, 0], ["Ta", "3a", 0, 0, 0.1982], ["Ta", "3a", 0, 0, 0.4007], ["Nb", "3a", 0, 0, 0.7997], ["Mo", "3a", 0, 0, 0.5992], ["S", "3a", 0, 0, 0.1175], ["S", "3a", 0, 0, 0.1485], ["S", "3a", 0, 0, 0.3179], ["S", "3a", 0, 0, 0.3487], ["S", "3a", 0, 0, 0.5162], ["S", "3a", 0, 0, 0.547], ["S", "3a", 0, 0, 0.7186], ["S", "3a", 0, 0, 0.7494], ["S", "3a", 0, 0, 0.9176], ["S", "3a", 0, 0, 0.9474]]}}, "notes_on_the_results": {"notes": ["DFT reaches this structure both by itself and after a learned potential has taken the relaxation's first steps. No distortion of lower symmetry was looked for, except any that an order of spins or orbitals brings, so the crystal may be unstable against one.", "The states at the Fermi level are averaged over about 0.1 eV. Its bands overlap so little that this average may be what gives it most of them, so they and the Sommerfeld coefficient are only rough.", "Through its 6 S, each Ta shares edges with 6 Ta. Through its 6 S, Nb shares edges with 6 Nb. Through its 6 S, Mo shares edges with 6 Mo.", "The strongest bonds, judged by their lengths, form layers, and the shortest contact between those is S–S at 3.56 Å.", "In its magnetic order, a distortion shifts atoms by up to 0.01 Å, which is averaged out in the structure that is given.", "It has no gap, as the valence and conduction bands overlap, by at least 0.05 eV.", "With spin–orbit coupling it has no gap, as the valence and conduction bands overlap by at least 0.07 eV. Without it there is none, as they overlap by at least 0.05 eV. The two overlaps come from different k-points, so a change in them needn't all be the coupling's.", "Its bands, in r²SCAN+rVV10, touch or overlap only slightly, and that functional can close a real gap."]}, "run_times": {"relaxation_and_ground_state": ["The learned potential PET-MAD, first guess at the structure, which DFT may not use (15 atoms): 12 s on 4 vCPUs (Intel Xeon).", "r²SCAN+rVV10 single point, 13 runs: from 19 s (15 atoms, 121 k-points, light settings) to 3.4 min (30 atoms, 32 k-points, spin-polarised, light settings) on 4 vCPUs, summing to 18 min.", "r²SCAN+rVV10 single point, 2 runs (15 atoms, spin-polarised): 6 s (49 k-points) and 79 s (1,600 k-points, light settings) on 16 vCPUs (AMD EPYC).", "r²SCAN+rVV10 single point, 3 runs (spin-polarised, light settings): from 8 s (30 atoms, 98 k-points) to 31 s (60 atoms, 400 k-points) on one H100 GPU, summing to 50 s.", "r²SCAN+rVV10 relaxation, 7 runs (spin-polarised): from 24 s (15 atoms, 64 k-points, 6 steps) to 11 min (60 atoms, 60 k-points, 8 steps) on 16 vCPUs, summing to 21 min.", "r²SCAN+rVV10 relaxation (15 atoms, 64 k-points, spin-polarised, 2 steps): 31 s on 4 vCPUs (Intel Xeon 6975P-C).", "r²SCAN+rVV10 relaxation, 3 runs (spin-polarised): from 6 s (15 atoms, 400 k-points, 5 steps) to 12 s (30 atoms, 150 k-points, 4 steps) on one H100 GPU, summing to 27 s.", "r²SCAN+rVV10 single point (60 atoms, 100 k-points, spin-polarised, light settings): 10 min on one H100 GPU.", "r²SCAN+rVV10 single point, 2 runs (spin-polarised): 18 min (30 atoms, 150 k-points) and 28 min (60 atoms, 90 k-points) on 32 vCPUs (AMD EPYC).", "r²SCAN+rVV10 single point (30 atoms, 196 k-points, spin-polarised, light settings): 4.1 min on 16 vCPUs (AMD EPYC).", "r²SCAN+rVV10 relaxation, 3 runs (60 atoms, spin-polarised): from 4.0 min (90 k-points, 2 steps) to 5.6 min (60 k-points, 6 steps) on 16 vCPUs (AMD EPYC), summing to 15 min.", "r²SCAN+rVV10 relaxation, 7 runs (spin-polarised): from 38 min (60 atoms, 90 k-points, 2 steps) to 2.1 h (60 atoms, 60 k-points, 11 steps) on 32 vCPUs (AMD EPYC), summing to 8.0 h.", "r²SCAN+rVV10 single point, 7 runs (spin-polarised, light settings): from 10 s (15 atoms, 121 k-points) to 11 min (60 atoms, 400 k-points) on 16 vCPUs (AMD EPYC), summing to 13 min.", "r²SCAN+rVV10 single point with band energies, 2 runs (60 atoms, 90 k-points, spin-polarised): 4.3 min (bands at 13 k-points) and 7.0 min (bands at 79 k-points) on 16 vCPUs (AMD EPYC).", "r²SCAN+rVV10 single point with density of states (60 atoms, 45 k-points, 360-point k-mesh for the density of states, spin-polarised): 5.2 min on 16 vCPUs (AMD EPYC).", "r²SCAN+rVV10+SOC single point with density of states (60 atoms, 45 k-points, 360-point k-mesh for the density of states): 12 min on 16 vCPUs (AMD EPYC).", "r²SCAN+rVV10+SOC single point with band energies (60 atoms, 45 k-points, bands at 12 k-points): 4.2 min on 16 vCPUs (AMD EPYC).", "Together these used 305 vCPU-hours and 11 min of an H100."]}}